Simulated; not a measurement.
{"formula": "Ba16Nb5N19", "space_group": "P-1", "property": "orbital make-up of the electronic states", "method": {"name": "r²SCAN, with Löwdin's projections of the states", "program": "our DFT code", "known_error": "In our tests on 61 crystals, our DFT code and VASP agreed within 0.05 eV on a centre and 1 point on a share nine times in ten, but another choice of orbitals often changes a share by 10 to 60% of itself, and typically moves a centre by 0.1 eV, or by 0.3 for an early metal's d and 0.7 for a metal's p."}, "notes": ["Our DFT code projects the states on free atoms' orbitals, made orthogonal by Löwdin's method, and our own script averages over energy, so counts and shares are approximate.", "A shell's centre is the mean energy of the middle 80% of its filled states, over all its element's atoms, and its marks are the means around their 10% and 90% points. Its count includes its share of the bonds, so a formally empty shell has one too.", "What a shell has below the lowest energy that is counted, as in the 2s bands of N, O and F, is left out, so its count can be short.", "Energies are from the valence-band top, and states are counted down to −12 eV, or −17 for Ba 5p. A shell may have gaps between its marks, so its centre is a mean and needn't be a level. Weight in a distant band can pull a mark far out, and the centre too.", "The shares of the highest filled and the lowest empty state are means over any states that are degenerate with them. Those within 0.3 eV can differ, since a flatter band nearby can outweigh that state.", "The rest of the states lies in shells that aren't named, such as most elements' outer s, or in no orbital, as between the atoms. Most metals' empty p shells aren't projected on, so their neighbours' counts and shares take in part of that weight.", "The empty d shell of Ba is projected on for the shares, and not for the counts.", "The d shell of Ba is wide enough to take in part of the neighbours' states, so its weight in the filled states can be too high.", "These states are calculated without spin–orbit coupling, which would split Ba 5p.", "The remaining notes are on the crystal's structure and ground state.", "The gap in r²SCAN is typically 20 to 30% too narrow, by our tests."], "values": {"filled_shells": {"Ba 5p": {"electrons_per_atom": 5.9, "centre_eV": -12.32, "lower_mark_eV": -13.8, "upper_mark_eV": -11.1}, "Nb 4d": {"electrons_per_atom": 3.4, "centre_eV": -2.38, "lower_mark_eV": -6.7, "upper_mark_eV": -1.8}, "N 2p": {"electrons_per_atom": 4.4, "centre_eV": -1.39, "lower_mark_eV": -2.6, "upper_mark_eV": -0.4}}, "shares_within_0.3_eV_of_the_valence_band_top_percent": {"N 2p": 84, "Ba 5d": 10, "Nb 4d": 1, "the rest": 6}, "shares_within_0.3_eV_of_the_conduction_band_bottom_percent": {"Ba 5d": 69, "Nb 4d": 11, "N 2p": 8, "the rest": 12}, "shares_of_the_highest_filled_state_percent": {"N 2p": 88, "Ba 5d": 6, "Nb 4d": 1, "the rest": 5}, "shares_of_the_lowest_empty_state_percent": {"Ba 5d": 68, "Nb 4d": 15, "N 2p": 8, "the rest": 9}}, "structure": {"cell": {"a": 11.016, "b": 11.509, "c": 14.323, "alpha": 104.01, "beta": 101.56, "gamma": 97.86}, "sites": [["Ba", "2i", 0.0076, 0.2327, 0.4191], ["Ba", "2i", 0.0309, 0.7743, 0.2862], ["Ba", "2i", 0.0622, 0.5273, 0.8884], ["Ba", "2i", 0.117, 0.8748, 0.0367], ["Ba", "2i", 0.128, 0.5096, 0.6326], ["Ba", "2i", 0.1297, 0.31, 0.2186], ["Ba", "2i", 0.1584, 0.9999, 0.8089], ["Ba", "2i", 0.1799, 0.0021, 0.5106], ["Ba", "2i", 0.2829, 0.6195, 0.1426], ["Ba", "2i", 0.3458, 0.3362, 0.4905], ["Ba", "2i", 0.3851, 0.1545, 0.1133], ["Ba", "2i", 0.3987, 0.8146, 0.6385], ["Ba", "2i", 0.4177, 0.5167, 0.8949], ["Ba", "2i", 0.4538, 0.8481, 0.3826], ["Ba", "2i", 0.454, 0.4563, 0.3026], ["Ba", "2i", 0.4877, 0.8744, 0.1096], ["Nb", "2i", 0.186, 0.291, 0.9749], ["Nb", "2i", 0.217, 0.5974, 0.4172], ["Nb", "2i", 0.2698, 0.0588, 0.3065], ["Nb", "2i", 0.2836, 0.7546, 0.8546], ["Nb", "2i", 0.2957, 0.2399, 0.7208], ["N", "2i", 0.0283, 0.3485, 0.9755], ["N", "2i", 0.0937, 0.0254, 0.3154], ["N", "2i", 0.1084, 0.7468, 0.7878], ["N", "2i", 0.1319, 0.4501, 0.442], ["N", "2i", 0.149, 0.1306, 0.9911], ["N", "2i", 0.156, 0.5757, 0.2731], ["N", "2i", 0.1721, 0.2519, 0.6058], ["N", "2i", 0.1782, 0.7499, 0.4896], ["N", "2i", 0.2209, 0.2797, 0.8399], ["N", "2i", 0.2905, 0.6849, 0.9682], ["N", "2i", 0.3129, 0.934, 0.2045], ["N", "2i", 0.32, 0.0739, 0.6934], ["N", "2i", 0.3273, 0.387, 0.0856], ["N", "2i", 0.3248, 0.2222, 0.2913], ["N", "2i", 0.3642, 0.6538, 0.7627], ["N", "2i", 0.3705, 0.0647, 0.4371], ["N", "2i", 0.3736, 0.9215, 0.9031], ["N", "2i", 0.3984, 0.6097, 0.4651], ["N", "2i", 0.4625, 0.3389, 0.7461]], "relaxed_in": "r²SCAN", "starting_structure": "a measured one from the Crystallography Open Database"}, "ground_state": {"method": "r²SCAN", "program": "our DFT code", "energy_above_hull_meV_per_atom": 0, "magnetic_order": "none"}, "notes_on_the_results": {"notes": ["The highest energy at which Ba 5p holds most of the states is −10.73 eV, with no empty range between that and the next filled states."]}, "run_times": {"this_property": ["Our DFT code, r²SCAN single point with density of states, 2 runs (80 atoms, 3×3×3 k-mesh, 150-point k-mesh for the density of states): 18 to 22 min each on 16 vCPUs (AMD EPYC).", "Of these, the runs added for the analysis of the shells (methods run: r²SCAN) used 4.9 vCPU-hours.", "Of these, the runs added for the analysis of the band edges (methods run: r²SCAN) used 6.0 vCPU-hours.", "A calculation may also rest on runs that weren't added for it."]}}